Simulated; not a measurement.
{"formula": "RbSrTiCl6", "space_group": "Cc", "property": "refractive index and optical absorption", "method": {"name": "r²SCAN+U+rVV10 by independent particles, moved to HSE06's gap, without excitons, local fields, phonons or spin–orbit coupling", "program": "dft", "known_error": "We have no test on magnets, and in our tests on 54 other crystals with direct gaps over 1.2 eV, it missed the refractive index measured below the gap by 3% on average."}, "notes": ["In a magnet one shift for all transitions is crude, and those within an ion's own shell, which colour many such crystals, are missing.", "The onsets share the error of HSE06's gap. In our tests on 44 magnetic insulators of 3d metals, HSE06 missed the measured gap, mostly an edge of absorption, by 0.7 eV on average, and was usually too wide.", "Coordinates of k are in the reciprocal axes of the conventional cell.", "The remaining notes are on the crystal's structure and ground state.", "In our tests on five chlorides and bromides, the gap in r²SCAN with a U was up to 1.5 eV too narrow.", "r²SCAN+U+rVV10 can choose the wrong magnetic order, or give one to a crystal that really has none.", "A U can give moments to a compound with one d electron that really has none, as it does the metal SrVO₃, and VO₂, whose ions really pair.", "With a U, an order of the d orbitals can distort a crystal far more than it really does."], "caution": "The crystal's structure or ground state is in some doubt; see the notes after the results.", "structure": {"cell": {"a": 6.851, "b": 12.105, "c": 11.419, "beta": 90.44}, "sites": [["Rb", "4a", 0, 0.0006, 0], ["Sr", "4a", 0.0026, 0.3342, 0.2918], ["Ti", "4a", 0.0034, 0.3328, 0.854], ["Cl", "4a", 0.0781, 0.1652, 0.7409], ["Cl", "4a", 0.2032, 0.4535, 0.7362], ["Cl", "4a", 0.209, 0.126, 0.239], ["Cl", "4a", 0.2704, 0.2753, 0.9788], ["Cl", "4a", 0.2842, 0.2686, 0.4811], ["Cl", "4a", 0.4573, 0.0034, 0.4766]], "relaxed_in": "r²SCAN+U+rVV10 (U = 1.4 eV on Ti)", "starting_structure": "a calculated one from the Alexandria database"}, "values": {"refractive_index_at_long_wavelengths": 1.78, "electronic_permittivity": 3.17, "refractive_index_at_589_nm": 1.82, "refractive_index_at_589_nm_by_polarisation": {"along c": 1.8, "along b": 1.82, "along a": 1.83}, "birefringence_at_long_wavelengths": 0.032, "birefringence_at_589_nm": 0.036, "abbe_number": null, "onset_of_direct_absorption_at_1_per_μm_eV": 2.86, "onset_above_band_gap_eV": 0.14, "onset_of_direct_absorption_at_10_per_μm_eV": 4.71, "direct_absorption_at_589_nm_per_μm": 0, "efficiency_of_an_ideal_solar_cell_0.5_μm_thick_by_direct_absorption_percent": 2.4}, "ground_state": {"method": "r²SCAN+U+rVV10", "program": "dft", "energy_above_hull_meV_per_atom": 43, "magnetic_order": "ferromagnetic", "kind_of_order_is_decided_in_this_method": false}, "notes_on_the_results": {"notes": ["Every transition is moved up by 1.00 eV, which makes the least direct gap 2.73 eV, as in HSE06. That is also its band gap, to within 0.02 eV.", "The transition across r²SCAN+U+rVV10's least direct gap, at the zone-boundary point k = (0, 1, 0), is forbidden or nearly so: its Kane energy 2|p|²/m is under 0.01 eV. The first transition at that point whose mean Kane energy is 1 eV or more lies 2.78 eV higher.", "Some polarisation reaches 1 per μm at 2.82 eV, and at 2.93 eV all of them do, a spread of 0.11 eV. The first polarisation lies at 7° from a and the last at 18° from c, 79° apart.", "Up to 10 eV, the mean ε₂, smoothed by 0.1 eV, has 5 peaks, of which the lowest in energy and the most prominent are 1.1 at 4.9 eV, 1.6 at 5.5 eV, 2.6 at 6.9 eV and 2.9 at 8.4 eV.", "The mean index rises by 0.0315 from 656 to 486 nm, for an Abbe number of 26.0, which doesn't count, since the crystal absorbs at or near those wavelengths.", "Sunlight (AM1.5G) offers 3.8 mA/cm² above the band gap of 2.72 eV, of which a film 500 nm thick on a mirror, with no reflection at its front, absorbs 1.1. With only the radiative loss of a perfect absorber with that gap, a film's efficiency would be 2.4%.", "The remaining notes are on the crystal's structure and ground state.", "The crystal's relaxation moved far from the starting structure.", "The crystal's relaxation began in space group P-31c with 18 atoms in the primitive cell, and didn't keep that symmetry.", "The magnetic order is undecided, since the lowest states are too close to rank with confidence."]}, "run_times": {"this_property": ["HSE06 single point with band energies (18 atoms, 18 k-points, bands at 4 k-points, spin-polarised): 91 s on 16 vCPUs (Intel Xeon).", "r²SCAN+U+rVV10 single point with independent-particle optics (18 atoms, 96 k-points, 24-point k-mesh for the optics, 180 bands, k·p interpolation between the k-points, spin-polarised): 95 s on 16 vCPUs (Intel Xeon).", "r²SCAN+U+rVV10 single point with independent-particle optics (18 atoms, 96 k-points, 1 k-point for the optics, 53 empty bands, spin-polarised): 55 s on 16 vCPUs (AMD EPYC).", "Together these used 64 vCPU-minutes."]}}